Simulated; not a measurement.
{"property": "capture of carriers at a defect's level", "host": "4H-SiC", "formula": "SiC", "space_group": "P6_3mc", "defect": "N on a site of C next to a vacancy of Si", "symbol": "N_C–v_Si", "level": "(-2/-3)", "lies_on": "the hexagonal site of C and the quasi-cubic site of Si", "series": ["Capture at the levels of N_C–v_Si in 4H-SiC", "Capture at the (-2/-3) level of N_C in 4H-SiC, alone and with a neighbouring defect", "Capture at the (-2/-3) level of v_Si in 4H-SiC, alone and with a neighbouring defect"], "method": "Every value is calculated by DFT, and not measured, in our plane-wave PAW DFT code. Each is under its method's name: the screened hybrid HSE06; DD-r²SCAN, which is r²SCAN with a share of 1/ε∞ = 0.151 of unscreened exact exchange; the middle-range hybrid HISS; or plain r²SCAN, whose gap is too narrow. The cell has 160 sites, on r²SCAN's lattice, with a shifted 2×2×2 k-mesh and smooth cutoffs centred on 480 eV (HSE06 and HISS) and 510 eV (DD-r²SCAN and r²SCAN). Each charge's start came from a search of many sites, shapes and spins in r²SCAN and HSE06, on an earlier build. HSE06 relaxed those starts. To find two states that a downhill path joins, one charge's structure is then given the other charge and relaxed. Each method relaxed both states at those spins, and followed each along the line through the minima, with closed shells kept unpolarised. Lower electronic states were searched for at both minima's structures, and not at the other points. The points take a looser SCF tolerance than the default, which moved a test's energy by under 0.2 meV. Where the carrier leaves its orbital on the defect, the difference of the two curves is extended as a straight line. Levels have Kumagai and Oba's correction (Phys. Rev. B 89, 195205), and count from that method's own band edges. The ions beyond the cell are added, as a second vibration that a point charge displaces, to the relaxation energies, Huang–Rhys factors, light, barriers and cross-sections. Cross-sections follow Alkauskas, Yan and Van de Walle (Phys. Rev. B 90, 075202), on each method's anharmonic curves. All take HSE06's electron–phonon coupling with the bands within 26 meV of the edge, uncorrected for the cell's charge, and a point charge's Sommerfeld factor at HSE06's harmonic mean mass. That analysis is by our own code. There is no spin–orbit coupling, dispersion term, vibrational entropy or narrowing of the gap by vibrations.", "lab_check": {"result": "This kind missed most of the marks that were set before it was compared with measurements. Only its levels passed. The figures are HSE06's, mostly for Si, Ge and GaN, and no gate oxide or silicon nitride was checked.", "levels": "Passed in HSE06 and DD-r²SCAN, and missed in the other two. 55 of 57 were found, and missed by 0.13 eV on average (10% of the gap), and by up to 0.67. DD-r²SCAN's missed by 0.13, HISS's by 0.18 and r²SCAN's by 0.28. Differences within a host missed by 0.14 eV, which is 90% of their mean size, though those over 0.2 eV had the right sign in 93% of pairs. The only three in oxides (Ga₂O₃ and ZnO) were all about 0.4 eV too shallow (34 to 71% of their depth). HSE06's gaps of GaN and AlN are 8% too narrow, and the other hybrids' 5 to 16% too wide. Oxides' gaps may be further off.", "relaxation_energies": "Missed. 20 were too large by 0.17 eV on average (53% of the measured mean), as an offset and not a factor, and the other hybrids' were larger still. In GaN about 0.07 eV of that comes from how the measured ones are defined. Changes within a host were good to 28%, and those over 0.1 eV had the right sign in 96% of pairs. Ten phonon energies were 37% too low, largely as they leave out the ions beyond the cell.", "light": "Missed. All 16 energies were too low, by 0.45 eV on average (17%; DD-r²SCAN's missed by 12% and HISS's by 11%) and by up to 1.3 in ZnO, though changes over 0.2 eV within a host all had the right sign. Ten widths in GaN were within 11% on average, but their order was unreliable.", "cross_sections": "Missed badly. 30 of 44 got a value. The 16 that release under three times their relaxation energy were off by a median factor of 10, and by up to 10⁵. The other 14 were off by a median factor of about 6,000, and by up to 10¹⁰ or more, nearly all too low, as were all 7 at attractive centres.", "barriers": "Missed. The cross-sections' own had a value for only 11, which missed by 0.02 eV on average, or as much as their size. Of the 16 classical barriers on the curves, 8 were under 0.1 eV, and the rest were 0.12 to 2.3 eV. So a high barrier or a small cross-section here doesn't show that the real capture is slow."}, "known_error": "A random sample, of 69 levels of 25 defects, was repeated in HSE06 in a cell about twice as large, at one k-point. In gaps over 2 eV the levels moved by 0.3% of the gap on average, the relaxation energies by 1.5% of their mean and the barriers by 5% of theirs. In narrower gaps those were 1.3%, 7% and 27%, the last mostly in a few cases. Cross-sections typically moved under twofold, but at worst by over 10⁵ (in Ge). By the later, fuller set of those repeats, about one in nine distances between the minima, and one in seven Huang–Rhys factors, moved by 10% or more. Searching 26 crossings in all coordinates changed their barriers by about 20% of their mean, and lowered 5 by over 0.1 eV. In a small cell, VASP's HSE06 repeated 172 sums of the two relaxation energies to 0.3% of their mean in the wider gaps, and to 0.5% in the narrower. In one more it ended in another electronic state, and was 55% higher. A barrier that rests on an extended curve is rough. Searching 61 defects again, with three times the random moves, found a lower state at 7 of their 183 stable charges (4%).", "definitions": "Q is the mass-weighted distance along the straight line from the higher charge's minimum (x = 0) to the lower's (x = 1). A charge's relaxation energy is its energy at the other's structure above its own minimum. Its phonon energy is from the cell's curvature along Q about that minimum, and its Huang–Rhys factor counts the phonons in its relaxation. A barrier on the curves is the least classical energy at which the two states meet, with the carrier at its band's edge. Tunnelling or a crossing off the line can make a real activation energy far lower, and a repulsive centre's field adds to it. Marcus's is (released − λ)²/4λ, for the mean relaxation energy λ, where the two are within twofold. A capture is inverted if it releases more than the final charge's relaxation energy. Light's energies are vertical ones, between the level and that band's edge. They're given where they lie in the gap and both charges keep the carrier on the defect, and don't show that it glows. A width is at half height, for a Gaussian. It takes one vibration along the line for all those in the cell, and so is narrower than they would give wherever soft and stiff ones both take part. A cross-section is for direct capture by many phonons alone, into one final structure, and is the coefficient over √(3kT/m), with the density-of-states mass. It leaves out capture through excited or hydrogen-like states, other vibrations, Auger capture and light, so a real one can be far larger. The carrier is taken to be in its band, though many oxides trap holes by themselves. A host's atom between the sites, with an empty site beside it, has sometimes just swung aside by about 1 Å, with its bonds whole. A small v is a vacancy.", "notes_with_values_in_HSE06_unless_they_name_another_method": ["Some of these results are doubtful; see the notes after them."], "band_gap_eV": {"HSE06": 3.14, "DD-r²SCAN": 3.5, "HISS": 3.68, "r²SCAN": 2.61}, "level_above_valence_band_eV": {"HSE06": 2.69, "DD-r²SCAN": 2.87, "HISS": 3.07, "r²SCAN": 2.34}, "distance_between_the_minima_u½Å": {"HSE06": 0.74, "DD-r²SCAN": 0.76, "HISS": 0.79, "r²SCAN": 0.69}, "longest_move_of_an_atom_Å": {"HSE06": 0.07, "DD-r²SCAN": 0.07, "HISS": 0.08, "r²SCAN": 0.06}, "part_of_each_relaxation_energy_from_ions_beyond_the_cell_eV": 0.09, "states": [{"charge": -2, "net_spin_μB": 1, "structure_in_HSE06": "One N lies 0.30 Å from a 4-fold site of C, with 3 Si at 1.76 to 1.77 Å. A 4-fold site of Si is empty, 2.18 Å from the N.", "relaxation_energy_eV": {"HSE06": 0.36, "DD-r²SCAN": 0.39, "HISS": 0.46, "r²SCAN": 0.3}, "phonon_energy_meV": {"HSE06": 66, "DD-r²SCAN": 67, "HISS": 70, "r²SCAN": 64}, "Huang_Rhys_factor": {"HSE06": 4.9, "DD-r²SCAN": 5.3, "HISS": 6.0, "r²SCAN": 4.1}}, {"charge": -3, "net_spin_μB": 0, "structure_in_HSE06": "One N lies 0.30 Å from a 4-fold site of C, with 3 Si at 1.76 Å. A 4-fold site of Si is empty, 2.18 Å from the N.", "relaxation_energy_eV": {"HSE06": 0.4, "DD-r²SCAN": 0.43, "HISS": 0.48, "r²SCAN": 0.35}, "phonon_energy_meV": {"HSE06": 71, "DD-r²SCAN": 72, "HISS": 74, "r²SCAN": 70}, "Huang_Rhys_factor": {"HSE06": 5.2, "DD-r²SCAN": 5.4, "HISS": 6.0, "r²SCAN": 4.5}}], "electron_capture": {"reaction": "N_C–v_Si(-2) + e⁻ → N_C–v_Si(-3)", "centre": "repulsive", "energy_released_eV": {"HSE06": 0.45, "DD-r²SCAN": 0.63, "HISS": 0.61, "r²SCAN": 0.27}, "barrier_on_the_curves_eV": {"HSE06": 0.0, "DD-r²SCAN": 0.02, "HISS": 0.01, "r²SCAN": 0.0}, "Marcus's_barrier_eV": {"HSE06": 0.0, "DD-r²SCAN": 0.03, "HISS": 0.01, "r²SCAN": 0.0}, "emitted_light_eV": {"HSE06": 0.05, "DD-r²SCAN": 0.2, "HISS": 0.13}, "absorbed_light_that_frees_the_carrier_eV": {"HSE06": 0.82, "DD-r²SCAN": 1.02, "HISS": 1.07, "r²SCAN": 0.57}, "direct_multiphonon_cross_section_at_300_K_cm²": {"HSE06": 7e-20, "DD-r²SCAN": 5.4e-20, "HISS": 6.7e-20, "r²SCAN": 4.9e-20}, "its_range_among_the_hybrids_in_decades": 0.1, "in_HSE06": {"coupling_eV_per_u½Å": 0.015, "coupling_taken_at": "N_C–v_Si(-3)", "Sommerfeld_factor_at_300_K": 0.00034, "coefficient_at_300_K_cm³_per_s": 1.4e-12, "cross_section_cm²": {"150 K": 6.4e-21, "450 K": 2e-19}, "its_activation_energy_near_300_K_eV": 0.07}}, "hole_capture": {"reaction": "N_C–v_Si(-3) + h⁺ → N_C–v_Si(-2)", "centre": "attractive", "energy_released_eV": {"HSE06": 2.69, "DD-r²SCAN": 2.87, "HISS": 3.07, "r²SCAN": 2.34}, "barrier_rests_on_an_extended_curve_in": "HSE06, DD-r²SCAN, HISS and r²SCAN", "barrier_on_the_curves_eV": {"HSE06": "over 2.5", "DD-r²SCAN": "over 2.5", "HISS": "over 2.5", "r²SCAN": "over 2.5"}, "Marcus's_barrier_eV": {"HSE06": "over 2.5", "DD-r²SCAN": "over 2.5", "HISS": "over 2.5", "r²SCAN": "over 2.5"}, "emitted_light_eV": {"HSE06": 2.32, "DD-r²SCAN": 2.48, "HISS": 2.61, "r²SCAN": 2.04}, "its_width_at_0_K_eV": {"HSE06": 0.35, "DD-r²SCAN": 0.4, "HISS": 0.45}, "absorbed_light_that_frees_the_carrier_eV": {"HSE06": 3.09, "DD-r²SCAN": 3.3, "HISS": 3.55}, "doubts_on_the_cross_section": "In HSE06 the capture releases over three times its relaxation energy, where one vibration gives far too little, and other routes usually take over. An attractive centre often captures much faster through its hydrogen-like states.", "direct_multiphonon_cross_section_at_300_K_cm²": {"HSE06": "under 1e-24", "DD-r²SCAN": "under 1e-24", "HISS": "under 1e-24", "r²SCAN": "under 1e-24"}, "in_HSE06": {"coupling_eV_per_u½Å": 0.051, "coupling_taken_at": "N_C–v_Si(-2)", "Sommerfeld_factor_at_300_K": 40.0}}, "agreement_between_methods": {"the_level_lies": {"in the gap's upper half": "HSE06, DD-r²SCAN, HISS and r²SCAN"}, "the_lower_barrier_on_the_curves_is": {"the electron's": "HSE06, DD-r²SCAN, HISS and r²SCAN"}, "the_electron's_capture_is": {"inverted": "HSE06, DD-r²SCAN and HISS", "not inverted": "r²SCAN"}, "the_hole's_capture_is": {"inverted": "HSE06, DD-r²SCAN, HISS and r²SCAN"}, "range_of_λ_among_the_hybrids_as_percent_of_its_mean": 20}, "atoms_in_HSE06": {"orbital_that_takes_the_carrier": "By Löwdin's projections at x = 0.5 and one k-point, which can make like atoms differ, it has 57% on C3 (mostly p) and 7% on C2 (mostly p), and 4% on the half of the atoms that is furthest from the defect.", "bonds_and_near_distances_that_change_most_Å_from_-2_to_-3": ["Si6–C3 1.839 → 1.774", "Si4–C3 1.830 → 1.769", "Si5–C3 1.831 → 1.778", "C2–C1 3.340 → 3.378", "C1–C3 3.345 → 3.376", "C4–Si6 1.881 → 1.910", "C5–Si4 1.880 → 1.906", "Si5–C6 1.883 → 1.909", "C2–C3 3.375 → 3.400"], "shortest_distances_between_a_vacancy's_neighbours_Å": ["C–C 3.34 → 3.38 (3.08 in the perfect crystal)", "C–C 3.34 → 3.38 (3.08 in the perfect crystal)", "C–C 3.38 → 3.40 (3.08 in the perfect crystal)", "C–N 3.44 → 3.47 (3.08 in the perfect crystal)", "C–N 3.47 → 3.48 (3.08 in the perfect crystal)", "C–N 3.49 → 3.47 (3.08 in the perfect crystal)"], "columns": "atom | place at x = 0, in Å from the defect's middle | move to x = 1, in Å | moments at x = 0 and 1, in μB | Bader charges likewise", "nearest_atoms": ["N1 | -0.89 0.51 -0.37 | 0.00 0.00 0.00 | 0.00 0.00 | -2.36 -2.37", "Si1 | -2.17 -0.47 0.34 | 0.01 -0.01 -0.01 | 0.00 0.00 | 2.94 2.94", "Si2 | -0.67 0.39 -2.11 | 0.01 -0.01 0.00 | 0.00 0.00 | 2.93 2.93", "Si3 | -0.66 2.11 0.34 | 0.01 -0.01 0.00 | 0.00 0.00 | 2.94 2.94", "C1 | 0.89 -0.53 2.39 | 0.00 0.02 0.03 | 0.04 0.00 | -2.75 -2.78", "C2 | 2.58 0.44 -0.32 | 0.02 0.03 0.00 | 0.05 0.00 | -2.75 -2.79", "C3 | 0.90 -2.49 -0.32 | -0.01 0.01 0.00 | 0.54 0.00 | -2.29 -2.79", "Si4 | -0.65 -3.16 0.39 | 0.05 0.00 -0.04 | 0.05 0.00 | 2.87 2.87", "Si5 | 2.45 -3.16 0.38 | -0.06 0.01 -0.03 | 0.04 0.00 | 2.88 2.88", "Si6 | 0.90 -2.28 -2.15 | 0.00 -0.02 0.06 | 0.05 0.00 | 2.86 2.86", "C4 | 0.88 -0.49 -2.75 | 0.00 -0.01 -0.01 | 0.02 0.00 | -2.84 -2.85", "C5 | -0.65 -3.18 2.26 | 0.00 0.00 -0.01 | 0.00 0.00 | -2.87 -2.87", "C6 | 2.44 -3.18 2.26 | -0.01 0.00 -0.01 | 0.00 0.00 | -2.87 -2.87"]}, "curves_in_HSE06": {"columns": "x | Q in u½Å | the cell's energy in eV above its own minimum, of N_C–v_Si(-2) | of N_C–v_Si(-3). Brackets mark a point that the curve leaves out, as one charge's electrons are changing their state there or before it, and a dash one that wasn't obtained.", "points": ["-3.13 | -2.32 | 2.585 | 4.472", "-2.27 | -1.68 | 1.389 | 2.958", "-1.47 | -1.09 | 0.593 | 1.766", "-0.71 | -0.52 | 0.139 | 0.878", "0.00 | 0.00 | 0.000 | 0.313", "0.25 | 0.18 | 0.018 | 0.178", "0.50 | 0.37 | 0.070 | 0.080", "0.75 | 0.55 | 0.157 | 0.020", "1.00 | 0.74 | 0.274 | 0.000", "1.66 | 1.23 | (0.509) | 0.147", "2.33 | 1.72 | – | 0.611", "2.98 | 2.21 | – | 1.412", "3.66 | 2.71 | – | 2.614"]}, "host_crystal": {"primitive_cell_Å": ["3.0779 0.0000 0.0000", "-1.5390 2.6655 0.0000", "0.0000 0.0000 10.0772"], "supercell_matrix": [[0, 4, 0], [2, -1, -1], [-5, -2, 0]], "nearest_image_Å": 12.3, "means_over_directions_in_r²SCAN": {"optical_permittivity": 6.64, "static_permittivity": 10.0, "mean_longitudinal_optical_phonon_meV": 121}, "masses_of_one_band_and_valley_in_HSE06": {"electron": {"density_of_states": 0.35, "harmonic_mean": 0.34}, "hole": {"density_of_states": 1.6, "harmonic_mean": 0.68}}}, "notes_on_the_results": {"notes_with_values_in_HSE06_unless_they_name_another_method": ["In r²SCAN the carrier changes its orbital on the defect between the minima. The curves keep to one orbital, so barriers beyond that change are less sure."]}, "run_times": ["HSE06 relaxation and search for lower electronic states in our DFT code, 3 runs (159 atoms): 24 to 28 s each on one H100.", "HSE06 in our DFT code: both charges' relaxations, the points of both curves, and the searches for lower electronic states (159 atoms): 208 s on one H100.", "HSE06 relaxation of the perfect supercell, and band edges in the primitive cell, in our DFT code (160 atoms): 14 s on one H200.", "HSE06 electron–phonon couplings with the band edges in our DFT code (159 atoms): 149 s on one H100.", "DD-r²SCAN in our DFT code: both charges' relaxations, the points of both curves, and the searches for lower electronic states (159 atoms): 252 s on one H100.", "DD-r²SCAN relaxation of the perfect supercell, and band edges in the primitive cell, in our DFT code (160 atoms): 15 s on one H200.", "HISS in our DFT code: both charges' relaxations, the points of both curves, and the searches for lower electronic states (159 atoms): 214 s on one H100.", "HISS relaxation of the perfect supercell, and band edges in the primitive cell, in our DFT code (160 atoms): 38 s on one H200.", "r²SCAN in our DFT code: both charges' relaxations, the points of both curves, and the searches for lower electronic states (159 atoms): 1,239 s on 32 vCPUs (AMD EPYC 9755).", "r²SCAN relaxation of the perfect supercell, and band edges in the primitive cell, in our DFT code (160 atoms): 17 s on 32 vCPUs (AMD EPYC)."]}